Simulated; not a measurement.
{"material": "Al(001) on Sc-ended ScB₂(0001) (aluminium diboride structure)", "family": "metal films on borides", "design": {"metal": "Al(001)", "substrate": "ScB2(0001):Sc"}, "interface": "Al(001) on Sc-ended ScB₂(0001) (aluminium diboride structure)", "metal_structure": "fcc", "model": "A clean film on a clean face, at 0 K. It is strained to a common cell with at least six of its atoms to a layer, and never to a smaller one or a multiple of that, even where the two lattices match, so it usually meets the face at many different sites. The work of adhesion is the work to part them, or twice the metal's surface energy if that is less. The contact angle follows from it by the Young–Dupré equation.", "method": "r²SCAN+rVV10 with PAW at 450 eV, in the DFT code. The learned potential PET-MAD searched for the face's reconstruction and the film's placing, and DFT relaxed the lowest that it found, with the ceramic's lower half held and the film's outer layers rigid. There is no dipole correction. Each material's crystal and surface energy, and an insulator's band edges, were calculated once beforehand, and aren't among this design's timed runs.", "check_against_measurements": {"summary": "The work of adhesion was compared with published wetting, mostly read at second hand (Samsonov 1973, Passerone 2006 and 2007, and others). Nearly all is of liquid drops, whose works were divided by 0.78, the median ratio of the liquids' measured tensions to the calculated surface energies. On 18 pairs, changes were 1.21 J/m² off, against 1.36 for predicting none. All 18 were calculated to wet fully, though 13 were measured at over 90°, perhaps on oxidised faces. Each value is then twice the metal's surface energy, whatever the substrate. With one disputed pair, Cu on TiB₂, the method is no better than predicting no change. The height is unchecked. Those pairs are all on TiB₂, ZrB₂ and HfB₂, so the other borides are unchecked, as are films of Sb, Bi and compounds.", "properties": {"work of adhesion": {"bar": "missed, with an error in a change of 1.21 J/m² where at most 0.45 was allowed, and 55% of signs right where 80% were needed", "least_change_taken_as_resolved": "1.3 J/m²"}}}, "warnings": ["This face's ending names its highest atoms, or an ionic crystal's highest cation, which needn't make up its whole outer plane."], "work_of_adhesion_J_per_m2": 2.39, "work_to_part_J_per_m2": 3.05, "work_to_part_before_sides_relax_J_per_m2": 3.1, "work_to_part_by_PET_MAD_J_per_m2": 2.97, "contact_angle_degrees": 0, "metal_surface_energy_J_per_m2": 1.2, "ceramic_surface_energy_mean_of_both_faces_J_per_m2": 3.67, "first_layer_above_highest_ceramic_atom_angstrom": 2.38, "first_layer_to_nearest_ceramic_atom": {"Al–B": {"least_angstrom": 4.14, "mean_angstrom": 4.17}, "Al–Sc": {"least_angstrom": 2.85, "mean_angstrom": 2.87}}, "in_the_top_angstrom_of_a_cell_of_the_bare_face": "1 Sc", "area_angstrom2": 76.8, "film_principal_strains": [0.0016, -0.0362], "angle_as_laid_between_film_shortest_in_plane_bond_and_face_shortest_repeat_degrees": 0.0, "k_mesh": [5, 2, 1], "crystals": ["ScB₂ is indexed in P6/mmm, with a = 3.139 Å, c = 3.518 Å, as DFT relaxed it. It started from the Crystallography Open Database's entry 1510831, which PET-MAD relaxed first."], "structure_relaxed_by_PET_MAD": {"cell_angstrom": [[0.0, 5.438, 0.0], [-14.127, 2.719, 0.0], [0.0, 0.0, 28.26]], "elements": ["B", "B", "B", "B", "B", "B", "B", "B", "B", "B", "B", "B", "B", "B", "B", "B", "B", "B", "Sc", "Sc", "Sc", "Sc", "Sc", "Sc", "Sc", "Sc", "Sc", "B", "B", "B", "B", "B", "B", "B", "B", "B", "B", "B", "B", "B", "B", "B", "B", "B", "B", "Sc", "Sc", "Sc", "Sc", "Sc", "Sc", "Sc", "Sc", "Sc", "B", "B", "B", "B", "B", "B", "B", "B", "B", "B", "B", "B", "B", "B", "B", "B", "B", "B", "Sc", "Sc", "Sc", "Sc", "Sc", "Sc", "Sc", "Sc", "Sc", "Al", "Al", "Al", "Al", "Al", "Al", "Al", "Al", "Al", "Al", "Al", "Al", "Al", "Al", "Al", "Al", "Al", "Al", "Al", "Al", "Al", "Al", "Al", "Al", "Al", "Al", "Al", "Al", "Al", "Al", "Al", "Al", "Al", "Al", "Al", "Al", "Al", "Al", "Al", "Al"], "positions_angstrom": [[-10.992, 4.531, 5.5], [-12.562, 7.249, 5.5], [-7.852, 4.531, 5.5], [-9.422, 7.249, 5.5], [-4.713, 4.531, 5.5], [-6.283, 1.812, 5.5], [-0.004, 1.812, 5.5], [-1.574, 4.531, 5.5], [-3.143, 1.812, 5.5], [-9.419, 3.622, 5.5], [-10.988, 6.34, 5.5], [-6.279, 3.622, 5.5], [-7.849, 6.34, 5.5], [-3.14, 3.622, 5.5], [-4.71, 6.34, 5.5], [-12.558, 3.622, 5.5], [-0.0, 3.622, 5.5], [-1.57, 0.903, 5.5], [-10.99, 2.717, 7.097], [-12.559, 5.436, 7.097], [-7.85, 2.717, 7.097], [-9.42, 5.436, 7.097], [-4.711, 2.717, 7.097], [-6.28, 5.436, 7.097], [-0.002, 5.436, 7.097], [-1.571, 2.717, 7.097], [-3.141, 5.436, 7.097], [-10.988, 4.531, 8.917], [-12.558, 7.25, 8.917], [-7.849, 4.531, 8.917], [-9.418, 1.812, 8.917], [-4.709, 4.531, 8.917], [-6.279, 1.812, 8.917], [0.0, 1.812, 8.917], [-1.57, 4.531, 8.917], [-3.139, 1.812, 8.917], [-9.418, 3.625, 8.917], [-10.988, 6.344, 8.917], [-6.279, 3.625, 8.917], [-7.849, 6.344, 8.917], [-3.139, 3.625, 8.917], [-4.709, 0.906, 8.917], [-12.558, 3.625, 8.917], [-0.0, 3.625, 8.917], [-1.57, 0.906, 8.917], [-10.989, 2.722, 10.672], [-12.558, 5.441, 10.673], [-7.849, 2.722, 10.672], [-9.419, 5.441, 10.672], [-4.71, 2.722, 10.673], [-6.28, 5.441, 10.673], [-0.0, 0.003, 10.673], [-1.57, 2.722, 10.673], [-3.14, 5.441, 10.674], [-10.998, 4.533, 12.462], [-12.548, 7.249, 12.462], [-7.86, 4.529, 12.462], [-9.409, 7.252, 12.461], [-4.715, 4.526, 12.465], [-6.275, 1.818, 12.464], [-14.134, 4.536, 12.465], [-1.564, 4.527, 12.465], [-3.14, 1.821, 12.465], [-9.408, 3.624, 12.461], [-10.997, 6.345, 12.461], [-6.274, 3.62, 12.464], [-7.858, 6.348, 12.462], [-3.139, 3.617, 12.465], [-4.714, 0.912, 12.465], [-12.546, 3.628, 12.462], [-0.005, 3.621, 12.464], [-1.563, 0.911, 12.465], [-10.909, 2.722, 14.186], [-12.624, 5.441, 14.219], [-7.783, 2.721, 14.23], [-9.491, 5.441, 14.173], [-4.686, 2.72, 14.26], [-6.322, 5.44, 14.137], [0.053, 0.003, 14.147], [-1.598, 2.721, 14.256], [-3.136, 5.44, 14.118], [-3.165, 1.382, 16.648], [-3.168, 4.061, 16.651], [-5.997, 4.065, 16.652], [-8.815, 4.081, 16.641], [-11.634, 4.097, 16.64], [-14.456, 4.102, 16.651], [-6.004, 1.382, 16.649], [-8.834, 1.378, 16.64], [-11.656, 6.806, 16.642], [-14.471, 6.788, 16.654], [-1.759, 0.0, 18.697], [-1.755, 2.717, 18.678], [-4.582, 2.717, 18.676], [-7.412, 2.722, 18.678], [-10.239, 2.726, 18.686], [-13.064, 2.725, 18.699], [-4.575, 5.437, 18.694], [-7.396, 5.442, 18.696], [-10.223, 5.445, 18.687], [-13.052, 5.443, 18.681], [-3.166, 1.367, 20.765], [-3.166, 4.086, 20.765], [-5.991, 4.086, 20.765], [-8.817, 4.086, 20.765], [-11.642, 4.086, 20.765], [-14.468, 4.086, 20.765], [-5.991, 1.367, 20.765], [-8.817, 1.367, 20.765], [-11.642, 6.805, 20.765], [-14.468, 6.805, 20.765], [-1.753, 0.008, 22.76], [-1.753, 2.726, 22.76], [-4.579, 2.726, 22.76], [-7.404, 2.726, 22.76], [-10.23, 2.726, 22.76], [-13.055, 2.726, 22.76], [-4.579, 5.445, 22.76], [-7.404, 5.445, 22.76], [-10.23, 5.445, 22.76], [-13.055, 5.445, 22.76]]}, "structure_relaxed_by_DFT": {"cell_angstrom": [[0.0, 5.438, 0.0], [-14.127, 2.719, 0.0], [0.0, 0.0, 28.26]], "elements": ["B", "B", "B", "B", "B", "B", "B", "B", "B", "B", "B", "B", "B", "B", "B", "B", "B", "B", "Sc", "Sc", "Sc", "Sc", "Sc", "Sc", "Sc", "Sc", "Sc", "B", "B", "B", "B", "B", "B", "B", "B", "B", "B", "B", "B", "B", "B", "B", "B", "B", "B", "Sc", "Sc", "Sc", "Sc", "Sc", "Sc", "Sc", "Sc", "Sc", "B", "B", "B", "B", "B", "B", "B", "B", "B", "B", "B", "B", "B", "B", "B", "B", "B", "B", "Sc", "Sc", "Sc", "Sc", "Sc", "Sc", "Sc", "Sc", "Sc", "Al", "Al", "Al", "Al", "Al", "Al", "Al", "Al", "Al", "Al", "Al", "Al", "Al", "Al", "Al", "Al", "Al", "Al", "Al", "Al", "Al", "Al", "Al", "Al", "Al", "Al", "Al", "Al", "Al", "Al", "Al", "Al", "Al", "Al", "Al", "Al", "Al", "Al", "Al", "Al"], "positions_angstrom": [[-10.992, 4.531, 5.5], [-12.562, 7.249, 5.5], [-7.852, 4.531, 5.5], [-9.422, 7.249, 5.5], [-4.713, 4.531, 5.5], [-6.283, 1.812, 5.5], [-0.004, 1.812, 5.5], [-1.574, 4.531, 5.5], [-3.143, 1.812, 5.5], [-9.419, 3.622, 5.5], [-10.988, 6.34, 5.5], [-6.279, 3.622, 5.5], [-7.849, 6.34, 5.5], [-3.14, 3.622, 5.5], [-4.71, 6.34, 5.5], [-12.558, 3.622, 5.5], [-0.0, 3.622, 5.5], [-1.57, 0.903, 5.5], [-10.99, 2.717, 7.097], [-12.559, 5.436, 7.097], [-7.85, 2.717, 7.097], [-9.42, 5.436, 7.097], [-4.711, 2.717, 7.097], [-6.28, 5.436, 7.097], [-0.002, 5.436, 7.097], [-1.571, 2.717, 7.097], [-3.141, 5.436, 7.097], [-10.988, 4.531, 8.917], [-12.558, 7.25, 8.917], [-7.849, 4.531, 8.917], [-9.418, 1.812, 8.917], [-4.709, 4.531, 8.917], [-6.279, 1.812, 8.917], [0.0, 1.812, 8.917], [-1.57, 4.531, 8.917], [-3.139, 1.812, 8.917], [-9.418, 3.625, 8.917], [-10.988, 6.344, 8.917], [-6.279, 3.625, 8.917], [-7.849, 6.344, 8.917], [-3.139, 3.625, 8.917], [-4.709, 0.906, 8.917], [-12.558, 3.625, 8.917], [0.0, 3.625, 8.917], [-1.57, 0.906, 8.917], [-10.99, 2.718, 10.655], [-12.558, 5.437, 10.654], [-7.85, 2.718, 10.653], [-9.419, 5.437, 10.655], [-4.71, 2.718, 10.652], [-6.28, 5.437, 10.656], [-0.001, -0.001, 10.656], [-1.57, 2.718, 10.653], [-3.14, 5.437, 10.656], [-10.994, 4.531, 12.44], [-12.554, 7.247, 12.44], [-7.855, 4.528, 12.44], [-9.416, 7.25, 12.44], [-4.712, 4.527, 12.442], [-6.279, 1.816, 12.442], [-14.13, 4.534, 12.442], [-1.569, 4.527, 12.442], [-3.141, 1.816, 12.443], [-9.417, 3.623, 12.44], [-10.994, 6.343, 12.44], [-6.28, 3.621, 12.442], [-7.856, 6.346, 12.44], [-3.142, 3.62, 12.443], [-4.713, 0.91, 12.442], [-12.555, 3.626, 12.44], [-0.004, 3.621, 12.442], [-1.57, 0.909, 12.442], [-10.923, 2.718, 14.126], [-12.621, 5.437, 14.158], [-7.794, 2.719, 14.162], [-9.486, 5.436, 14.119], [-4.692, 2.719, 14.182], [-6.32, 5.437, 14.083], [0.043, -0.0, 14.088], [-1.599, 2.718, 14.18], [-3.138, 5.437, 14.07], [-3.164, 1.383, 16.56], [-3.169, 4.06, 16.561], [-5.999, 4.062, 16.562], [-8.821, 4.071, 16.564], [-11.639, 4.085, 16.563], [-14.461, 4.098, 16.562], [-5.996, 1.378, 16.563], [-8.821, 1.367, 16.566], [-11.642, 6.792, 16.567], [-14.466, 6.784, 16.565], [-1.763, 0.007, 18.592], [-1.747, 2.726, 18.552], [-4.585, 2.726, 18.551], [-7.422, 2.723, 18.562], [-10.253, 2.721, 18.578], [-13.076, 2.722, 18.587], [-4.574, 5.445, 18.593], [-7.388, 5.443, 18.589], [-10.209, 5.44, 18.58], [-13.038, 5.441, 18.566], [-3.167, 1.364, 20.615], [-3.167, 4.083, 20.615], [-5.992, 4.083, 20.615], [-8.818, 4.083, 20.615], [-11.643, 4.083, 20.615], [-14.469, 4.083, 20.615], [-5.992, 1.364, 20.615], [-8.818, 1.364, 20.615], [-11.643, 6.802, 20.615], [-14.469, 6.802, 20.615], [-1.754, 0.005, 22.61], [-1.754, 2.724, 22.61], [-4.58, 2.724, 22.61], [-7.405, 2.724, 22.61], [-10.23, 2.724, 22.61], [-13.056, 2.724, 22.61], [-4.58, 5.443, 22.61], [-7.405, 5.443, 22.61], [-10.23, 5.443, 22.61], [-13.056, 5.443, 22.61]]}, "work_of_adhesion_is_capped": "The calculated work to part is larger than the metal's own work of cohesion, so the work of adhesion is the latter. The work to part is the interface's, and a margin of under about 0.1 J/m² doesn't settle which would break first.", "run_times": ["search of a film's placings with PET-MAD (121 atoms): 58 s on 16 vCPUs (AMD EPYC).", "r²SCAN+rVV10 relaxation of a slab, 5 runs (40 to 121 atoms): 35 to 166 s each on 16 vCPUs (AMD EPYC, Intel Xeon)."]}